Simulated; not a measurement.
{"formula": "KCrMo2O8", "space_group": "P-3m1", "property": "magnetic ground state among collinear orders", "method": {"name": "r²SCAN+U (U = 1 eV on Cr and 2.7 eV on Mo)", "program": "dft", "known_error": "On oxides and halides with a U in our tests, it told rightly whether a magnet has a net moment or is an antiferromagnet in 158 of 184, missed measured ordered moments by 0.3 μB on average, and gave an order to 10 of 11 that really have none. Its competing phases and elements may have used any of our builds. Put on one zero, their energies agreed within 0.13 meV per atom in nine of ten, but about one magnetic run in fifty ended in another state."}, "notes": ["The moments are spins alone, and a site's is that within a sphere whose radius is about 0.4 of its atom's shortest bond.", "In our tests on oxides, the gap in r²SCAN with a U missed measured ones by 0.5 eV on average, and was about as often too wide as too narrow.", "The nearest spins form triangles, whose three spins can't all be opposed. So a non-collinear order, which this search leaves out, may be lower."], "caution": "Some of these results are doubtful; see the notes after them.", "values": {"magnetic_order": "antiferromagnetic", "kind_of_order_is_decided_in_this_method": true, "net_moment_μB_per_formula_unit": 0.0, "site_moments_μB": {"Cr": [2.36, -2.36]}, "list_of_orders": [{"order": "the ground state's order (spins opposed in 2/3 of the Cr–Cr pairs at 5.65 Å and all at 7.03 Å)", "energy_meV_per_magnetic_atom": -2.1}, {"order": "spins opposed in 2/3 of the Cr–Cr pairs at 5.65 Å and none at 7.03 Å", "energy_meV_per_magnetic_atom": -1.9}, {"order": "spins opposed in none of the Cr–Cr pairs at 5.65 Å and all at 7.03 Å", "energy_meV_per_magnetic_atom": -0.1}, {"order": "parallel spins", "energy_meV_per_magnetic_atom": 0}]}, "structure": {"cell": {"a": 5.651, "c": 7.033}, "sites": [["K", "1a", 0, 0, 0], ["Cr", "1b", 0, 0, 0.5], ["Mo", "2d", "1/3", "2/3", 0.2556], ["O", "2d", "1/3", "2/3", 1.0106], ["O", "6i", 0.1607, 0.8393, 0.3345]], "relaxed_in": "r²SCAN+U (U = 1 eV on Cr and 2.7 eV on Mo)", "starting_structure": "a calculated one from the Open Quantum Materials Database"}, "ground_state": {"method": "r²SCAN+U", "program": "dft", "energy_above_hull_meV_per_atom": 6}, "notes_on_the_results": {"notes": ["By their coarse meshes of k-points, the list's energies can be several meV off.", "The crystal lies 6 meV per atom above another structure of this formula, one from the Materials Project in space group C2/c.", "Spins are opposed in 2/3 of the Cr–Cr pairs at 5.65 Å and in all at 7.03 Å. The spins form alternating (011) layers, 4.0 Å apart.", "This is the lowest state found from five collinear starts. The list's distances and energies, per Cr, are from rougher runs with fewer k-points, on the structure relaxed from parallel spins. With the full k-points, and relaxed only where that promised a gain, this state lies 2.0 meV per Cr below parallel spins. Relaxing this order promised next to no gain, so its structure is the one to which the parallel start relaxed. The list leaves out the state without moments, which lies at +3035."]}}